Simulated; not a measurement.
{"step": "Si–Si + H₂O → Si–OH + H–Si", "site": "a vacancy of O", "place": "1.4 Å into the Si from interface 1, Si(001) under SiO₂", "stack": "SiO₂ on Si(001) (model 2)", "series": ["the reactions of one O vacancy (at O238, a vacancy of O) in a stack of SiO₂ on Si(001) (model 2), by the reagent", "the step Si–Si + H₂O → Si–OH + H–Si, at the O vacancy of amorphous SiO₂ in a stack of SiO₂ on Si(001) (model 2), by its depth at interface 1, Si(001) under SiO₂"], "model": "The clean cell has 257 atoms and is 12.2 × 12.2 Å in the plane. It repeats 18 Å of Si and 12 Å of amorphous SiO₂, with no vacuum. In the plane the Si has r²SCAN's lattice constant (a = 5.444 Å). The film is one small, fully bonded network of about 2.2 g/cm³, which stands in for the glass. The channel's atoms with one, two and three bonds to O number 5, 4 and 3 at interface 1, and 3, 4 and 5 at interface 2. The cell is one of 48 networks that were annealed by switching bonds under a model of springs, with six H atoms on chosen sorts of site. The learned potential PET-MAD relaxed the lowest, and r²SCAN chose among eight for a low energy, a clean gap, a small field in the channel and a usual density. The cell was aged until 47 anneals and pushes with PET-MAD proposed nothing that r²SCAN put 0.01 eV lower. r²SCAN then relaxed its atoms and its period. A real interface has many local structures, and this is only one.", "method": "Plane-wave PAW DFT in our DFT code, with waves that fade out about a cutoff of 510 eV and end at 561, the one k-point (¼, ¼, ¼) and 0.01 eV of Gaussian smearing. A model of springs sketched routes for this step, with its possible partners and the sides from which they meet. A learned potential followed those, and proposed 4 routes. The meta-GGA r²SCAN took a single point at each one's top, and relaxed the ends of each, with all atoms free in a fixed lattice. It ran a climbing-image nudged elastic band of five inner images on 2 of them, and the one with about the lowest top is given, with a preference for the named bonds and for low ends. The screened hybrid HSE06 then relaxed that route's ends and band again. The values in the double range-separated hybrid HISS are single points on HSE06's structures. The values in r²SCAN+rVV10 and the GGA RPBE are single points on r²SCAN's structures. The periodic images of each stage's fitted dipole are removed by this study's own model of layered dielectrics. Every functional's start, top and end were solved with a search for lower electronic states. This is one step at one site of one model, and another mechanism can be lower. The energies have no vibrations, tunnelling or temperature.", "known_errors": "Against 10 measured activation energies of H₂'s reaction with dangling bonds and of the H's loss, with zero-point terms, HSE06 was 0.35 eV off on average (16% of their size). That missed our marks, but beat predicting no change between like cases. The others' mean misses were: HISS 0.36 eV (17%), r²SCAN 0.39 eV (18%). At the Si and Ge of a channel, its barriers counted from H₂ in the gas were on average 0.33 eV too low (21%), and its energies to free an H atom 0.48 eV too high (18%). Some of the measured barriers count from H₂ dissolved in the oxide, which could move that first error by 0.1 eV (6%) either way. Those are all in Si, SiGe, SiC or SiO₂, and no other material's, passivant's or step's energy was checked. In 162 cases drawn at random, a wider search from another seed found a top over 0.1 eV lower in r²SCAN for 11, by up to 1.05 eV (65% of its barrier). In 124 cases, VASP's r²SCAN barrier on the same structures differed by 0.01 eV on average (0.9%). A site alone was relaxed once from the clean stack's structure, with no search for lower forms. ", "notes": ["In HSE06 and r²SCAN an atom over 5 Å away moves by over 0.4 Å between the ends, so the energies may include a change in the stack itself."], "conventions": "The reaction energy is the end's less the start's. Each is this route's own local minimum, with the reactants or the products side by side, and their lowest form can lie well under it. Atoms keep their numbers in the clean stack, but for added ones and the site's own H, which follow those, and z runs across the layers. Each near atom is given in one periodic image, so a bond may cross the cell's edge. An IAO charge is an atom's charge in our DFT code's intrinsic atomic orbitals.", "bonds_in_HSE06": {"broken": ["Si5–Si128", "O258–H260"], "formed": ["Si5–O258", "Si128–H260"]}, "barrier_eV": {"HSE06": 1.35, "HISS": 1.48, "r²SCAN": 1.29, "r²SCAN+rVV10": 1.27, "RPBE": 1.22}, "reverse_barrier_eV": {"HSE06": 1.3, "HISS": 1.51, "r²SCAN": 1.36, "r²SCAN+rVV10": 1.33, "RPBE": 1.14}, "reaction_energy_eV": {"HSE06": 0.05, "HISS": -0.03, "r²SCAN": -0.07, "r²SCAN+rVV10": -0.07, "RPBE": 0.08}, "eV over the neutral site alone and H₂O in the gas": {"start": {"HSE06": 0.05, "HISS": -0.01, "r²SCAN": -0.19, "r²SCAN+rVV10": -0.4, "RPBE": 0.49}, "top": {"HSE06": 1.4, "HISS": 1.47, "r²SCAN": 1.1, "r²SCAN+rVV10": 0.87, "RPBE": 1.71}, "end": {"HSE06": 0.1, "HISS": -0.04, "r²SCAN": -0.26, "r²SCAN+rVV10": -0.47, "RPBE": 0.56}}, "agreement_of_the_functionals": {"spread_of_the_barrier": "0.26 eV, or 19% of HSE06's barrier", "all_give_the_reaction_energy_one_sign": false}, "paths": {"HSE06": {"distance_along_it_angstrom": [0.0, 1.48, 2.89, 4.26, 5.55, 6.37, 7.38], "uncorrected_energy_eV": [0.0, 0.16, 0.32, 0.8, 1.34, 0.38, 0.04], "lengths_angstrom": {"Si5–Si128": [2.45, 2.45, 2.47, 2.64, 3.25, 3.52, 3.77], "Si5–O258": [3.29, 2.85, 2.7, 2.24, 1.89, 1.69, 1.66], "Si128–H260": [3.78, 3.12, 2.85, 2.43, 2.01, 1.49, 1.48], "O258–H260": [0.97, 0.96, 0.96, 0.96, 1.04, 1.79, 2.11]}}, "r²SCAN": {"distance_along_it_angstrom": [0.0, 1.47, 2.49, 4.55, 5.71, 6.71, 7.6], "uncorrected_energy_eV": [0.0, 0.21, 0.25, 0.82, 1.29, 0.14, -0.07], "lengths_angstrom": {"Si5–Si128": [2.45, 2.46, 2.46, 2.69, 3.23, 3.61, 3.8], "Si5–O258": [3.25, 2.86, 2.81, 2.27, 1.92, 1.68, 1.66], "Si128–H260": [3.69, 3.02, 2.93, 2.4, 2.01, 1.48, 1.48], "O258–H260": [0.97, 0.96, 0.96, 0.97, 1.05, 1.94, 2.12]}}}, "hydrogen's_vibrations_in_r²SCAN": {"moving_atoms_with_all_others_held": ["H260"], "harmonic_modes_per_cm": {"start": [548, 1215, 3577], "top": [707, 1090, 2110], "end": [553, 680, 2203]}, "note": "The top's unstable mode needs atoms that are held here, so it isn't among these, and the top's zero-point term keeps a mode too many.", "zero_point_energy_to_add_eV": {"barrier": {"H": -0.089, "D": -0.063}, "reverse_barrier": {"H": 0.029, "D": 0.021}, "reaction_energy": {"H": -0.118, "D": -0.084}}}, "rates": {"about": "Estimates as (kT/h) exp(−barrier/kT), with any zero-point term above, and with no entropy or tunnelling. They are for atoms that already lie as at that end, so the supply of a reactant isn't in them. A barrier under 0.15 eV has none, nor has a path with no top between its ends, or an end that is held or that lies over a dip. The isotope ratio is from the harmonic partition functions of the modes above. An error of 0.1 eV is a factor of 18 at 125 °C, and of 6 at 400 °C.", "forward at 125 °C": {"log10_per_second": {"HSE06": -3.0, "HISS": -4.7, "r²SCAN": -2.3, "r²SCAN+rVV10": -2.0, "RPBE": -1.4}, "spread_in_decades": 3.3, "rate_over_that_with_D_for_every_moving_H": 2.2}, "forward at 400 °C": {"log10_per_second": {"HSE06": 3.7, "HISS": 2.7, "r²SCAN": 4.2, "r²SCAN+rVV10": 4.3, "RPBE": 4.7}, "spread_in_decades": 2.0, "rate_over_that_with_D_for_every_moving_H": 1.5}, "reverse at 125 °C": {"log10_per_second": {"HSE06": -3.9, "HISS": -6.6, "r²SCAN": -4.7, "r²SCAN+rVV10": -4.3, "RPBE": -1.9}, "spread_in_decades": 4.7, "rate_over_that_with_D_for_every_moving_H": 0.9}, "reverse at 400 °C": {"log10_per_second": {"HSE06": 3.2, "HISS": 1.6, "r²SCAN": 2.7, "r²SCAN+rVV10": 3.0, "RPBE": 4.4}, "spread_in_decades": 2.8, "rate_over_that_with_D_for_every_moving_H": 0.9}}, "electrons_in_HSE06": {"gap of Si, eV": 1.13, "start": {"iao_charges": {"O258": -0.77, "H259": 0.4, "H260": 0.38, "Si5": 0.57, "Si128": -0.12}}, "top": {"iao_charges": {"O258": -0.67, "H259": 0.43, "H260": 0.33, "Si5": 0.83, "Si128": -0.43}, "localised orbitals over the valence edge of Si": [{"eV": -0.28, "spin": "both", "filling": 1.0, "largest_shares": {"Si128": 0.17, "H260": 0.08, "Si131": 0.04, "Si119": 0.04}}]}, "end": {"iao_charges": {"O258": -0.81, "H259": 0.41, "H260": -0.06, "Si5": 0.99, "Si128": -0.04}}}, "ends_in_HSE06": {"start": [{"atom": "O258", "bonds_angstrom": {"H259": 0.961, "H260": 0.965}, "bond_angles_degrees": [104.1]}, {"atom": "H259", "bonds_angstrom": {"O258": 0.961}}, {"atom": "H260", "bonds_angstrom": {"O258": 0.965}}, {"atom": "Si5", "bonds_angstrom": {"O226": 1.641, "Si111": 2.425, "Si128": 2.445, "Si120": 2.486}, "bond_angles_degrees": [99.3, 104.6, 112.1, 113.3, 113.3, 113.3]}, {"atom": "Si128", "bonds_angstrom": {"Si131": 2.336, "Si119": 2.351, "Si114": 2.392, "Si5": 2.445}, "bond_angles_degrees": [94.6, 98.6, 105.0, 107.7, 112.6, 138.1]}], "end": [{"atom": "O258", "bonds_angstrom": {"H259": 0.957, "Si5": 1.658}, "bond_angles_degrees": [119.9]}, {"atom": "H259", "bonds_angstrom": {"O258": 0.957}}, {"atom": "H260", "bonds_angstrom": {"Si128": 1.48}}, {"atom": "Si5", "bonds_angstrom": {"O226": 1.642, "O258": 1.658, "Si120": 2.377, "Si111": 2.464}, "bond_angles_degrees": [96.4, 98.8, 109.9, 110.8, 116.4, 121.1]}, {"atom": "Si128", "bonds_angstrom": {"H260": 1.48, "Si131": 2.293, "Si114": 2.312, "Si119": 2.354}, "bond_angles_degrees": [98.9, 101.9, 108.2, 113.6, 113.7, 118.3]}]}, "near_atoms_in_HSE06_angstrom": {"start": {"H260": [-0.82, 0.09, 1.89], "O258": [-1.3, -0.37, 1.19], "H259": [-2.11, 0.14, 1.1], "Si128": [0.89, -0.75, -1.37], "Si5": [-0.16, 1.46, -1.29], "O191": [0.91, -2.54, 1.47], "Si131": [1.78, -2.31, 0.13], "Si119": [-0.8, -1.91, -2.51], "O226": [-0.24, 2.08, 0.22], "O183": [-2.81, -2.41, 0.32], "O207": [-0.05, 0.82, 3.49], "Si153": [-1.29, 2.97, 1.05], "O215": [-2.78, 2.32, 0.95], "Si120": [-2.33, 1.5, -2.5], "O225": [-0.67, 3.09, 2.53], "Si111": [1.58, 2.75, -2.38], "O221": [3.24, -1.78, 0.65], "Si154": [0.14, -2.82, 2.85], "O189": [-1.43, -2.92, 2.57], "Si166": [-2.45, -3.01, -1.17], "Si170": [0.5, 2.34, 3.37], "Si114": [2.9, -0.56, -2.65], "Si161": [-2.85, -2.52, 1.93], "Si109": [-1.51, -0.17, -3.92], "O235": [0.41, -1.7, 3.96], "O256": [-3.86, 1.06, -1.93], "O247": [-3.51, -1.23, 2.68], "Si163": [0.2, -0.27, 4.65], "Si102": [2.23, 1.18, -4.0], "Si168": [4.65, 0.48, -1.38], "Si133": [-4.35, 2.84, 0.96], "Si107": [-2.61, 3.58, -3.63], "Si104": [3.47, -2.5, -3.85]}, "top, those over 0.1 Å from the start": {"H260": [0.0, 0.0, 0.0], "O258": [-0.64, 0.76, 0.29], "H259": [-1.54, 0.44, 0.46], "Si128": [1.08, -0.97, -1.39], "Si5": [-0.46, 1.88, -1.23], "O191": [0.85, -2.59, 1.38], "Si131": [1.86, -2.53, 0.1], "Si119": [-0.71, -1.96, -2.52], "O226": [-0.69, 3.21, -0.29], "O183": [-2.6, -2.14, 0.29], "Si153": [-1.54, 3.26, 1.08], "Si120": [-2.41, 1.49, -2.58], "O225": [-0.58, 3.0, 2.32], "Si111": [1.57, 2.66, -2.35], "O221": [3.3, -1.97, 0.68], "O189": [-1.44, -2.6, 2.61], "Si114": [2.98, -0.65, -2.69], "Si161": [-2.86, -2.31, 1.89], "O235": [0.57, -1.69, 3.92], "O247": [-3.49, -1.01, 2.63]}, "end, those over 0.1 Å from the start": {"H260": [1.07, -0.07, -0.58], "O258": [-0.57, 1.04, 0.15], "H259": [-0.96, 0.17, 0.1], "Si128": [1.24, -1.27, -1.43], "Si5": [-0.58, 2.03, -1.18], "O191": [0.9, -2.65, 1.39], "Si131": [1.97, -2.74, 0.17], "O226": [-0.85, 3.43, -0.37], "O183": [-2.61, -2.16, 0.29], "Si153": [-1.58, 3.27, 1.08], "O215": [-2.92, 2.35, 1.01], "Si120": [-2.44, 1.53, -2.58], "O225": [-0.53, 2.99, 2.25], "Si111": [1.51, 2.66, -2.32], "O221": [3.37, -2.08, 0.7], "O189": [-1.42, -2.56, 2.59], "Si170": [0.48, 2.28, 3.26], "Si114": [3.04, -0.67, -2.74], "Si161": [-2.85, -2.28, 1.9], "O235": [0.6, -1.68, 3.91], "O247": [-3.49, -1.0, 2.65], "Si133": [-4.49, 2.83, 0.99], "Si104": [3.54, -2.61, -3.9]}}, "other_routes_in_r²SCAN": ["Its top lies 0.08 eV over the given one's."], "run_times": ["r²SCAN relaxation in our DFT code (257 atoms): 65 s on 16 vCPUs (AMD EPYC).", "r²SCAN single point with a search for lower states in our DFT code, 5 runs (256 to 259 atoms): 107 to 121 s each on 16 vCPUs (AMD EPYC).", "sketches of the reaction's routes from a model of springs: 3 s on 2 vCPUs (AMD EPYC).", "searches for saddles and their ends with a learned potential, and not DFT (259 atoms): 175 s on one shared H100.", "r²SCAN single point in our DFT code, 4 runs (259 atoms): 35 to 93 s each on 16 vCPUs (AMD EPYC, Intel Xeon).", "r²SCAN relaxation of a reaction's end in our DFT code, 9 runs (256 to 259 atoms): 71 to 500 s each on 16 vCPUs (AMD EPYC, Intel Xeon).", "r²SCAN elastic band in our DFT code, 2 runs (259 atoms): 992 to 1,173 s each on 16 vCPUs (AMD EPYC, Intel Xeon).", "HSE06 relaxation in our DFT code (257 atoms): 22 s on one H200.", "HSE06 single point with a search for lower states in our DFT code, 5 runs (256 to 259 atoms): 31 to 37 s each on one H200.", "HSE06 relaxation of a reaction's end in our DFT code, 2 runs (259 atoms): 13 to 14 s each on one H200.", "HSE06 elastic band in our DFT code (259 atoms): 97 s on one H200.", "HSE06 relaxation of a reaction's end in our DFT code (256 atoms): 257 s on 16 vCPUs (AMD EPYC).", "HISS single point with a search for lower states in our DFT code, 5 runs (256 to 259 atoms): 45 to 66 s each on one H200.", "RPBE single point with a search for lower states in our DFT code, 5 runs (256 to 259 atoms): 86 to 158 s each on 16 vCPUs (AMD EPYC, Intel Xeon).", "r²SCAN+rVV10 single point with a search for lower states in our DFT code, 5 runs (256 to 259 atoms): 90 to 157 s each on 16 vCPUs (AMD EPYC, Intel Xeon).", "r²SCAN displacements of hydrogen in our DFT code, 3 runs (259 atoms): 213 to 227 s each on 16 vCPUs (Intel Xeon)."]}